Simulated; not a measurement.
{"formula": "YbNi2Sn", "space_group": "Fm-3m", "property": "relaxed structure and formation energy", "method": {"name": "r²SCAN", "program": "our DFT code", "known_error": "On alloys and other crystals with few anions or none in our tests, it missed measured formation enthalpies by 0.05 eV per atom and volumes by 1.5% on average."}, "notes": ["A learned potential took the relaxation's first steps, and DFT finished it. No distortion of lower symmetry was looked for, except any that an order of spins or orbitals brings, so the crystal may be unstable against one.", "The values with spin–orbit coupling rest on a further run, with no atom moved and the spins started along c. All the others leave it out. In our tests on six compounds, our DFT code and VASP differed by 0.01 eV per atom on average in the coupling's effect on the formation energy.", "The hull is built from a list of measured and predicted phases of these elements, in the same method. Most of those were relaxed by a learned potential and then loosely by DFT, which in a few left the potential's cell as it was.", "In our tests the cohesive energies of 22 transition metals missed by 0.4 eV per atom on average, and a compound carries its elements' errors in proportion.", "The states at the Fermi level are averaged over about 0.1 eV.", "The formation energy is relative to fcc Yb, ferromagnetic fcc Ni and grey Sn.", "Our list of phases has no other structure of this formula, so none was compared.", "r²SCAN binds trivalent Yb too weakly, by about 0.6 eV for each Yb atom beyond its usual error, and divalent YbCl₂ by 0.4, in our tests against measurement. It also puts Yb's filled 4f levels too high, which narrows the gap of a compound of divalent Yb or closes it. r²SCAN puts grey tin, the reference for Sn, about 0.1 eV per atom too far below white tin, the metal (against the real difference in Mehl et al., arXiv:2010.07168). So a metal's formation energy can be about 0.1 eV too high for each Sn atom, as our fit to measured intermetallics also finds, with a wide scatter. That changes its energy above the hull only where elemental Sn is a competing phase."], "caution": "Some of these results are doubtful; see the notes after them.", "values": {"formation_energy_eV_per_atom": -0.33, "energy_above_hull_meV_per_atom": 120, "cohesive_energy_eV_per_atom": 3.98, "band_gap_eV": 0.0, "states_at_fermi_level_per_eV_per_atom": 1.8, "unenhanced_sommerfeld_coefficient_mJ_per_K2_per_mol_of_atoms": 4.25, "density_g_per_cm3": 10.42, "volume_Å3_per_atom": 16.3, "magnetic_order": "ferromagnetic", "kind_of_order_is_decided_in_this_method": false, "net_moment_μB_per_formula_unit": 0.51, "formation_energy_with_spin_orbit_eV_per_atom": -0.357, "band_gap_with_spin_orbit_eV": 0.0, "states_at_fermi_level_with_spin_orbit_per_eV_per_atom": 1.85, "dimensions_of_bonding": 3, "is_polar": false, "nearest_neighbours_Å": {"Ni–Sn": 2.77, "Yb–Ni": 2.77}, "neighbours": {"Yb": "8 Ni at 2.77 Å and 6 Sn at 3.19 Å", "Ni": "4 Yb at 2.77 Å, 4 Sn at 2.77 Å and 6 Ni at 3.19 Å", "Sn": "8 Ni at 2.77 Å and 6 Yb at 3.19 Å"}, "lowest_mixture_of_other_formulas": [{"formula": "YbNiSn", "space_group": "Pnma", "share_of_atoms": 0.562, "formation_energy_eV_per_atom": -0.591, "structure_is_from": "the Materials Project"}, {"formula": "YbNi5Sn", "space_group": "R-3m", "share_of_atoms": 0.438, "formation_energy_eV_per_atom": -0.269, "structure_is_by_analogy": true}], "energy_above_that_mixture_meV_per_atom": 120}, "measured": ["Measured at an unlisted temperature: a = 6.355 Å (Ukrains'kii Fizichnii Zhurnal (Ukrainian Edition) 28, 1093, 1983; COD 1522917). The relaxed volume is 1.6% larger.", "Measured: volume 16.04 Å³/atom (diffraction)."], "structure": {"cell": {"a": 6.388}, "sites": [["Yb", "4a", 0, 0, 0], ["Ni", "8c", 0.25, 0.25, 0.25], ["Sn", "4b", 0.5, 0.5, 0.5]], "relaxed_in": "r²SCAN", "before_relaxation": {"source": "a measured one from the Crystallography Open Database", "space_group": "Fm-3m", "cell": {"a": 6.355}, "sites": [["Yb", "4a", 0, 0, 0], ["Ni", "8c", 0.25, 0.25, 0.25], ["Sn", "4b", 0.5, 0.5, 0.5]]}}, "notes_on_the_results": {"notes": ["The relaxed crystal is itself among the listed phases, one from the Materials Project, and the Materials Project or the COD lists a sample in its space group.", "The magnetic order is undecided, since the lowest states are too close to rank with confidence. DFT often gives a metal weak moments that the real one lacks, so this one's may not be real."]}, "run_times": {"relaxation_and_ground_state": ["Our DFT code, r²SCAN single point, 8 runs: from 4 s (4 atoms, 8×8×8 k-mesh, light settings) to 13 min (8 atoms, 1,728 k-points, spin-polarised) on 4 vCPUs, summing to 31 min.", "Our DFT code, r²SCAN single point, 5 runs (spin-polarised): from 2.4 min (4 atoms, 15×15×15 k-mesh) to 13 min (8 atoms, 1,728 k-points) on 16 vCPUs, summing to 42 min.", "Our DFT code, r²SCAN relaxation, 3 runs (spin-polarised): from 46 s (4 atoms, 8×8×8 k-mesh, 4 steps) to 2.9 min (8 atoms, 256 k-points, 3 steps) on 4 vCPUs, summing to 5.9 min.", "Our DFT code, r²SCAN relaxation, 2 runs (4 atoms, spin-polarised): 34 s (3,456 k-points, 2 steps) and 58 s (15×15×15 k-mesh, 4 steps) on 16 vCPUs (AMD EPYC).", "Our DFT code, r²SCAN single point, with its SCF unconverged (8 atoms, 1,728 k-points, spin-polarised): 16 min on 4 vCPUs (Intel Xeon).", "Our DFT code, r²SCAN single point with band energies (4 atoms, 15×15×15 k-mesh, bands at 307 k-points, spin-polarised): 4.4 min on 4 vCPUs (Intel Xeon).", "Our DFT code, r²SCAN single point with density of states (4 atoms, 13×13×13 k-mesh, spin-polarised): 2.7 min on 4 vCPUs (Intel Xeon).", "Our DFT code, r²SCAN+SOC single point with density of states (4 atoms, 13×13×13 k-mesh): 11 min on 16 vCPUs (Intel Xeon).", "Together these used 18 vCPU-hours."]}}